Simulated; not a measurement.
{"formula": "Cs2NaUOF5", "space_group": "I4mm", "property": "orbital make-up of the electronic states", "method": {"name": "r²SCAN+U (U = 1 eV on uranium), with Löwdin's projections of the states", "program": "dft", "known_error": "We haven't tested it with a U on an f shell, and without a U another choice of orbitals often changes a share by 10 to 60% of itself, and typically moves a centre by 0.1 eV, or by 0.3 for an early metal's d and 0.7 for a metal's p."}, "notes": ["The DFT code projects the states on free atoms' orbitals, made orthogonal by Löwdin's method, and our own script averages over energy, so counts and shares are approximate.", "A shell's centre is the mean energy of the middle 80% of its filled states, over all its element's atoms, and its marks are the means around their 10% and 90% points. Its count includes its share of the bonds, so a formally empty shell has one too.", "What a shell has below the lowest energy that is counted, as in the 2s bands of N, O and F, is left out, so its count can be short.", "Energies are from the valence-band top, and states are counted down to −12 eV, or −17 for Cs 5p. A shell may have gaps between its marks, so its centre is a mean and needn't be a level. Weight in a distant band can pull a mark far out, and the centre too.", "The U lowers the filled states of the shell that it acts on and raises the empty ones, so these figures depend on its size.", "In reality the 5f states of U are much changed by spin–orbit coupling and by correlation, which are left out, so their figures are only a rough guide.", "The shares of the highest filled and the lowest empty state are means over any states that are degenerate with them. Those within 0.3 eV can differ, since a flatter band nearby can outweigh that state.", "The rest of the states lies in shells that aren't named, such as most elements' outer s, or in no orbital, as between the atoms. Most metals' empty p shells aren't projected on, so their neighbours' counts and shares take in part of that weight.", "The empty d shell of Cs isn't projected on, so the other atoms' shares take in part of that weight.", "The d shell of U is wide enough to take in part of the neighbours' states, so its weight in the filled states can be too high.", "These states are calculated without spin–orbit coupling, which would split Cs 5p.", "The remaining notes are on the crystal's structure and ground state.", "The ground state's moments on uranium are the spins alone, without the orbital moments that spin–orbit coupling brings. The real moments on uranium, and their order, may be quite different, or they may vanish.", "In our tests on UO₂, CeO₂ and CeF₃, the gap in r²SCAN+U was about 1 to 3 eV too narrow (against the measured gaps in Chen and Kaltsoyannis, J. Phys. Chem. C 126, 11426, 2022; Lukens et al., Chemical Science, 2023; and Itoh et al., Journal of Luminescence, 2009).", "With spin–orbit coupling a gap in r²SCAN+U is usually too narrow, so it needn't be nearer the real one than the gap without.", "r²SCAN+U can choose the wrong magnetic order, or give one to a crystal that really has none."], "caution": "The crystal's structure or ground state is in some doubt; see the notes after the results.", "structure": {"cell": {"a": 6.534, "c": 9.05}, "sites": [["Cs", "4b", 0, 0.5, 0], ["Na", "2a", 0, 0, 0.2371], ["U", "2a", 0, 0, 0.7597], ["O", "2a", 0, 0, 0.9755], ["F", "2a", 0, 0, 0.5102], ["F", "8c", 0.2481, 0.2481, 0.7476]], "relaxed_in": "r²SCAN+U (U = 1 eV on uranium)", "starting_structure": "a calculated one from the Alexandria database"}, "values": {"filled_shells": {"Cs 5p": {"electrons_per_atom": 5.9, "centre_eV": -9.0, "lower_mark_eV": -9.2, "upper_mark_eV": -8.0}, "U 6d": {"electrons_per_atom": 1.3, "centre_eV": -5.63, "lower_mark_eV": -8.5, "upper_mark_eV": -3.1}, "U 5f": {"electrons_per_atom": 2.8, "centre_eV": -1.14, "lower_mark_eV": -5.1, "upper_mark_eV": 0.0}, "O 2p": {"electrons_per_atom": 4.7, "centre_eV": -3.11, "lower_mark_eV": -4.2, "upper_mark_eV": -2.8}, "F 2p": {"electrons_per_atom": 5.6, "centre_eV": -5.53, "lower_mark_eV": -6.3, "upper_mark_eV": -5.0}}, "shares_within_0.3_eV_of_the_valence_band_top_percent": {"U 5f": 95, "F 2p": 4, "the rest": 1}, "shares_within_0.3_eV_of_the_conduction_band_bottom_percent": {"U 5f": 84, "U 6d": 5, "F 2p": 4, "O 2p": 4, "the rest": 3}, "shares_of_the_highest_filled_state_percent": {"U 5f": 93, "F 2p": 6, "the rest": 1}, "shares_of_the_lowest_empty_state_percent": {"U 5f": 85, "U 6d": 5, "F 2p": 4, "O 2p": 3, "the rest": 3}, "other_spins_edge_below_the_valence_band_top_eV": 2.63, "other_spins_edge_above_the_conduction_band_bottom_eV": 0.63, "top_and_bottom_have_opposite_spins": false}, "ground_state": {"method": "r²SCAN+U", "program": "dft", "energy_above_hull_meV_per_atom": 43, "magnetic_order": "ferromagnetic", "kind_of_order_is_decided_in_this_method": false}, "notes_on_the_results": {"notes": ["The highest energy at which Cs 5p holds most of the states is −8.70 eV, and the next band begins 1.95 eV above that.", "The remaining notes are on the crystal's structure and ground state.", "The magnetic order is undecided, since the lowest states are too close to rank with confidence.", "An order of the f orbitals strains the crystal by up to 0.4% and shifts atoms by up to 0.03 Å, which is averaged out in the structure that is given.", "The electrons with a U may settle in several states, and this is the lowest that a search found in this cell."]}, "run_times": {"this_property": ["r²SCAN+U single point with density of states (10 atoms, 6×6×6 k-mesh, 12×12×12 k-mesh for the density of states, spin-polarised): 3.5 min on 16 vCPUs (Intel Xeon)."]}}